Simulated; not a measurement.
{"formula": "MgZnTe2", "space_group": "Pmn2_1", "property": "Seebeck coefficient against doping and temperature", "of": {"carriers": "holes"}, "method": {"name": "Boltzmann equation at a constant relaxation time, on HSE06's bands with spin–orbit coupling, as our own script fitted them to its levels and r²SCAN's", "program": "The DFT code and BoltzTraP2 26.3.1", "known_error": "In our only tests with gaps over 1 eV in r²SCAN, on three oxides and TiCoSb, whose gaps reach 2.2 eV, it fell short of all 14 measured coefficients, typically by a third."}, "notes": ["BoltzTraP2 interpolated the bands from 183 k-points that symmetry leaves distinct, and misses further points near the edges by about 2 meV.", "Each mass is that of one parabolic band with as many holes and the same conductivity or Seebeck coefficient.", "The values without an axis are for grains of all orientations side by side.", "While one sign of carrier conducts, the coefficient depends on how the relaxation time changes with energy, and not on its length. The second set of values has scattering in proportion to the density of states, which in doped crystals missed measurements by more, nearly always falling short, and sometimes had the wrong sign.", "The highest power factor is sought among the dopings of 10¹⁷ to 10²¹ per cm³ that give the coefficient the carriers' own sign, and leave the Fermi level within 0.5 eV of the gap.", "Doping only moves the Fermi level in the static crystal's bands, which is crude at 10²¹ per cm³. Phonon drag and polarons are left out, and whether the crystal can be so doped or so heated isn't calculated.", "The remaining notes are on the crystal's structure and ground state.", "The gap in r²SCAN+rVV10 is typically 20 to 30% too narrow, by our tests.", "With spin–orbit coupling a gap in r²SCAN+rVV10 is usually too narrow, so it needn't be nearer the real one than the gap without."], "caution": "The crystal's structure or ground state is in some doubt; see the notes after the results.", "values": {"net_doping_per_cm3": [1e+18, 1e+19, 1e+20, 1e+21], "seebeck_coefficient_microvolt_per_K": {"300 K": [484, 293, 129, 33], "600 K": [589, 392, 205, 64], "900 K": [645, 447, 254, 92]}, "seebeck_coefficient_with_scattering_by_density_of_states_microvolt_per_K": {"300 K": [390, 209, 86, 15], "600 K": [518, 323, 151, 32], "900 K": [581, 384, 197, 49]}, "seebeck_coefficient_by_axis_microvolt_per_K": {"a": {"300 K": [460, 271, 121, 35], "600 K": [578, 381, 199, 68], "900 K": [640, 443, 253, 99]}, "b": {"300 K": [495, 302, 131, 32], "600 K": [594, 396, 207, 62], "900 K": [646, 448, 254, 87]}, "c": {"300 K": [510, 315, 134, 33], "600 K": [598, 401, 209, 63], "900 K": [649, 451, 256, 90]}}, "conductivity_over_relaxation_time_1e18_per_ohm_m_s": {"300 K": [0.038, 0.37, 3.6, 31], "600 K": [0.035, 0.35, 3.5, 31], "900 K": [0.034, 0.34, 3.3, 30]}, "conductivity_over_relaxation_time_by_axis_1e18_per_ohm_m_s": {"a": {"300 K": [0.048, 0.46, 3.8, 32], "600 K": [0.039, 0.39, 3.7, 32], "900 K": [0.036, 0.36, 3.5, 31]}, "b": {"300 K": [0.032, 0.32, 3.2, 29], "600 K": [0.031, 0.31, 3.1, 28], "900 K": [0.03, 0.3, 3.0, 27]}, "c": {"300 K": [0.033, 0.33, 3.6, 33], "600 K": [0.035, 0.35, 3.6, 32], "900 K": [0.035, 0.35, 3.4, 31]}}, "fermi_level_below_the_valence_band_top_eV": {"300 K": [-0.07, -0.01, 0.08, 0.33], "600 K": [-0.21, -0.09, 0.05, 0.32], "900 K": [-0.37, -0.19, 0.0, 0.3]}, "conductivity_mass_in_electron_masses": {"300 K": [0.75, 0.76, 0.79, 0.9], "600 K": [0.8, 0.8, 0.82, 0.92], "900 K": [0.84, 0.84, 0.85, 0.95]}, "seebeck_mass_in_electron_masses": {"300 K": [0.93, 0.96, 1.1, 1.1], "600 K": [1.1, 1.1, 1.1, 1.1], "900 K": [1.1, 1.1, 1.1, 1.1]}, "highest_power_factor_over_relaxation_time_1e10_W_per_m_K2_s": {"300 K": 5.9, "600 K": 17, "900 K": 29}, "doping_at_that_power_factor_per_cm3": {"300 K": 1e+20, "600 K": 3e+20, "900 K": 4e+20}, "seebeck_coefficient_at_that_power_factor_microvolt_per_K": {"300 K": 122, "600 K": 134, "900 K": 145}, "gap_of_these_bands_eV": 2.42}, "structure": {"cell": {"a": 4.396, "b": 7.728, "c": 7.226}, "sites": [["Mg", "2a", 0, 0.086, 0], ["Zn", "2a", 0, 0.4233, 0.4981], ["Te", "2a", 0, 0.0997, 0.617], ["Te", "2a", 0, 0.4262, 0.1305]], "relaxed_in": "r²SCAN+rVV10", "starting_structure": "a calculated one from the Alexandria database"}, "ground_state": {"method": "r²SCAN+rVV10", "program": "dft", "energy_above_hull_meV_per_atom": 21, "magnetic_order": "none"}, "notes_on_the_results": {"notes": ["The bands are r²SCAN's, corrected by a fit to HSE06's own levels at 55 k-points. Near the edges the fit misses a point that is left out of it by about 12 meV, on average.", "The bands have a gap of 2.42 eV, against a gap of 2.08 eV in r²SCAN with spin–orbit coupling.", "Within 0.3 eV of their top, the valence bands have maxima at Γ (one valley) and at Γ (one valley, 0.04 eV lower).", "The remaining notes are on the crystal's structure and ground state.", "Another structure of this formula, one from Alexandria in space group I-42d, lies 5 meV per atom below the crystal."]}, "run_times": {"this_property": ["r²SCAN single point, 2 runs (8 atoms): 13 s (54 k-points) and 19 s (160 k-points) on 4 vCPUs (AMD EPYC).", "r²SCAN single point with band energies, 2 runs (8 atoms, 54 k-points): 11 s (bands at 4 k-points) and 24 s (bands at 68 k-points) on 4 vCPUs (AMD EPYC).", "r²SCAN+SOC single point with band energies, 6 runs (8 atoms, 54 k-points): from 12 s (bands at 10 k-points) to 69 s (bands at 95 k-points) on 16 vCPUs (Intel Xeon), summing to 3.1 min.", "r²SCAN+SOC single point with band energies (8 atoms, 54 k-points, bands at 4 k-points): 60 s on 4 vCPUs (Intel Xeon).", "Gaussian-process model of a hybrid's correction to the bands, 4 runs: 1 to 2 s each on 4 vCPUs (Intel Xeon), summing to 6 s.", "HSE06+SOC single point with band energies, 3 runs (8 atoms, 16 k-points, light settings): from 1.9 min (bands at 14 k-points) to 4.6 min (bands at 18 k-points) on 16 vCPUs (Intel Xeon), summing to 8.7 min.", "BoltzTraP2, band interpolation and Boltzmann transport (8 atoms, 18 bands, 183 irreducible k-points): 11 s on 4 vCPUs (Intel Xeon).", "BoltzTraP2, band interpolation and search for valleys (8 atoms, 18 bands, 183 irreducible k-points): 7 s on 4 vCPUs (Intel Xeon).", "Together these used 3.3 vCPU-hours."]}}